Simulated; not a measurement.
{"material": "amorphous SiO₂/largely crystalline HfO₂ with an oxide layer of 75% Yb and 25% Ba", "family": "dipole layers between amorphous silica and largely crystalline hafnia", "design": {"dopant": "Ba", "codopant": "Yb", "share": 75}, "added_cations_1e14_per_cm2": {"Ba": 1.81, "Yb": 5.44}, "method": "Learned potentials made this structure. NEP89 quenched the two films, and PET-MAD relaxed them, and then, with every mass set to 25 u, melted the middle of the stack at 5000 K, held it at 3200 K for 4.5 ps, cooled it to 1400 K in 9 ps and then to 100 K, and relaxed it. r²SCAN in VASP at 420 eV (PAW, Γ point, dipole correction) then relaxed it for up to 12 steps, towards 0.12 eV/Å. Atoms tagged 0 stayed where the potentials put them, and those tagged 2 moved as one body. A threshold shift is the vacuum step of a blank, which is the same stack with a layer of HfO₂, less this stack's. The learned potential is poor for open 4f shells, so it melted Lu in place of Yb, and only the DFT relaxation tells the two apart. There Yb is trivalent, with its 4f electrons held in the core, so their levels are left out of the gap. Our DFT code has no PAW file of Eu, Gd or Yb with 4f in the core, so VASP calculated these cells. The undoped ones are our DFT code's.", "check_against_measurements": "This method missed its check: for six elements, differences between mean shifts were 0.32 V off, where 0.25 was allowed and predicting no change gives 0.44. That supports a large change's direction, and not its size. The other quantities are unchecked. No measured shift was compared for Ba. No measured shift was compared for Yb.", "limits": "There is no silicon channel, gate metal or fixed charge, and the layer was put at the interface by hand. The potentials have no explicit long-range electrostatics. PET-MAD's energies favour large dipoles more than r²SCAN's do, so it probably exaggerates differences between layers. The slab's free faces can set its gap. The melt's height is fixed by an assumed volume for each oxide, which the added thickness mostly repeats.", "note": "This is one small glass. Its step scatters from glass to glass by 0.6 to 1.2 V, depending on the layer, so only the mean of many is a prediction. A state's shares are of its weight inside VASP's PAW spheres, and another division would give other shares.", "zero_of_the_shifts": "The blank only adds HfO₂ to HfO₂, which should shift nothing, yet its vacuum step lies 0.26 ± 0.05 V from that of the stack with no layer, for an unknown cause. So the zero of these shifts is unsure by about that much, and those from the blank were mostly more negative than the measured ones.", "threshold_shift_of_all_cells_V": {"mean": -0.688, "standard_error": 0.084, "cells": 128, "mean_from_the_stack_with_no_layer": -0.423}, "r2SCAN": {"vacuum_step_hafnia_less_silica_eV": 0.151, "slab_gap_eV": 3.912, "highest_filled_state_shares": {"O": 0.91, "Si": 0.0, "Hf": 0.05, "Yb": 0.03, "Ba": 0.0}, "lowest_empty_state_shares": {"O": 0.44, "Si": 0.22, "Hf": 0.01, "Yb": 0.32, "Ba": 0.01}, "threshold_shift_V": -1.579, "largest_force_left_eV_per_angstrom": 0.657, "dopants": {"Ba": {"effective_coordination_number": 6.49, "oxygen_bond_angstrom": 2.789, "share_of_its_oxygens_on_Si": 0.53, "share_of_its_oxygens_on_Hf": 0.53}, "Yb": {"effective_coordination_number": 4.77, "oxygen_bond_angstrom": 2.163, "share_of_its_oxygens_on_Si": 0.5, "share_of_its_oxygens_on_Hf": 0.5}}, "Si_O_Si_bridges": 42, "oxygens_on_one_Si": 12, "O_O_bonds": 0}, "structure_from_the_learned_potentials": {"cell_angstrom": [10.5, 10.5, 29.0], "elements": "O Si Si Si O O O Si O O O Si Si O Si O Si Si Si O Si O O Si O O O Si Si O O O O O Si O O Si O O Si O O O O Si O O Si O O O O Si O Si O O O Si Si O O Si O O O O O O O O O O O O O O O Hf O O O Hf O O O Hf O O Hf O Hf O O O O Hf O O O Hf O O Hf O O Hf Hf Hf O O O Hf O Hf O O O O O Hf Hf Hf Hf O O O Hf Hf O O Hf O O O Hf Hf Hf O Hf O O O O O Yb Yb O Ba O O O O O Yb Yb Yb O Ba O Yb O", "tags": "0011110000011011100100011010011000111010011111001101010011111000110111101221211111121212122121112112222112212112212122121212211112221222112122211111111111111111111", "positions_angstrom": [[3.377, 3.662, 5.915], [4.443, 4.417, 6.898], [7.273, 6.734, 8.972], [3.56, 9.869, 11.891], [8.771, 8.102, 14.014], [8.202, 3.621, 11.492], [4.053, 10.207, 8.363], [3.452, 9.07, 7.36], [10.32, 10.194, 5.728], [0.429, 7.787, 7.011], [9.6, 4.135, 7.226], [0.012, 2.383, 16.291], [5.119, 0.133, 9.478], [0.727, 4.237, 5.271], [5.649, 5.486, 11.337], [5.098, 1.758, 9.663], [0.29, 7.126, 11.105], [1.226, 7.245, 8.36], [0.24, 4.218, 8.345], [3.012, 8.388, 11.971], [5.361, 7.169, 6.843], [0.87, 9.965, 8.183], [9.397, 2.346, 5.237], [7.874, 9.47, 9.796], [0.648, 1.466, 9.967], [4.699, 8.564, 6.456], [9.21, 0.969, 12.452], [9.644, 3.925, 5.639], [10.428, 0.563, 8.858], [1.62, 6.269, 11.472], [9.097, 10.496, 9.569], [4.219, 6.012, 6.776], [7.773, 5.666, 7.87], [6.551, 6.678, 5.851], [1.76, 1.69, 11.113], [5.272, 3.962, 10.87], [10.261, 3.975, 9.914], [0.819, 9.331, 6.683], [10.173, 4.584, 12.934], [2.749, 7.837, 8.198], [1.814, 3.294, 6.117], [8.242, 8.016, 9.18], [3.884, 10.429, 13.365], [2.507, 0.273, 11.115], [6.27, 5.806, 12.794], [3.055, 6.775, 12.048], [6.019, 4.172, 6.506], [0.948, 5.666, 8.456], [10.402, 1.13, 13.465], [1.139, 1.87, 12.621], [9.992, 1.498, 7.605], [0.013, 8.316, 12.149], [1.41, 1.772, 5.707], [4.262, 3.168, 9.852], [2.364, 9.515, 6.232], [7.235, 5.285, 6.361], [3.28, 6.28, 13.518], [2.839, 2.836, 10.604], [0.574, 7.857, 9.7], [9.566, 4.5, 11.403], [10.317, 8.554, 13.75], [4.112, 3.984, 8.423], [5.928, 7.349, 8.371], [10.37, 1.303, 6.023], [6.841, 6.129, 10.399], [9.478, 6.149, 11.063], [1.483, 3.366, 7.715], [7.514, 9.402, 11.354], [6.63, 10.244, 9.053], [9.896, 1.918, 14.828], [4.28, 6.32, 11.069], [8.346, 4.826, 5.244], [8.658, 5.998, 15.932], [3.503, 5.321, 21.945], [0.001, 0.07, 21.942], [8.825, 1.36, 20.086], [7.001, 7.848, 21.755], [8.992, 3.816, 19.355], [4.508, 3.644, 14.922], [3.667, 7.976, 19.611], [5.586, 6.048, 16.225], [1.762, 1.508, 20.149], [5.282, 6.619, 19.977], [0.002, 3.847, 23.331], [5.313, 3.897, 19.692], [8.75, 2.554, 23.702], [6.994, 4.067, 17.779], [1.752, 1.184, 22.225], [1.787, 5.363, 16.135], [5.251, 7.806, 23.71], [3.503, 3.846, 23.328], [9.994, 3.906, 16.542], [5.254, 1.183, 22.225], [8.988, 9.389, 16.557], [1.78, 6.958, 19.991], [5.28, 1.402, 20.099], [3.5, 2.595, 21.741], [5.55, 0.102, 14.377], [3.689, 1.517, 18.189], [1.756, 4.994, 23.762], [3.502, 0.068, 21.939], [8.752, 6.439, 22.242], [1.751, 2.553, 23.696], [7.219, 6.657, 18.092], [1.9, 5.5, 18.118], [8.752, 10.25, 23.759], [0.003, 5.323, 21.949], [6.973, 7.984, 19.64], [0.001, 9.103, 23.337], [8.699, 10.38, 18.208], [6.74, 9.201, 17.877], [5.252, 2.552, 23.697], [10.494, 2.599, 21.744], [8.745, 5.265, 17.912], [5.252, 4.992, 23.76], [10.337, 7.83, 19.661], [10.493, 7.85, 21.756], [8.749, 7.807, 23.717], [3.489, 9.364, 18.243], [7.001, 2.596, 21.742], [8.595, 9.121, 19.792], [8.751, 1.186, 22.227], [7.066, 2.739, 19.496], [5.254, 6.435, 22.238], [7.003, 3.846, 23.33], [10.053, 1.548, 17.662], [5.315, 9.187, 19.988], [1.583, 3.892, 19.281], [5.18, 0.086, 18.435], [3.502, 9.102, 23.334], [7.004, 5.322, 21.947], [1.753, 10.249, 23.756], [0.036, 2.441, 19.632], [5.251, 10.248, 23.757], [1.749, 7.807, 23.709], [8.754, 4.994, 23.763], [5.398, 5.394, 18.17], [3.512, 2.811, 19.608], [7.002, 9.101, 23.336], [3.567, 6.632, 18.07], [1.752, 6.436, 22.239], [7.003, 0.068, 21.942], [3.5, 7.846, 21.754], [8.709, 6.59, 20.108], [0.016, 6.383, 18.132], [7.035, 1.243, 18.163], [7.225, 7.804, 12.702], [7.52, 7.904, 16.121], [3.682, 4.135, 17.716], [6.996, 3.974, 14.734], [1.576, 2.056, 16.119], [0.317, 10.116, 14.008], [6.277, 8.756, 14.365], [4.94, 0.609, 16.154], [4.885, 9.946, 10.931], [7.545, 1.657, 11.633], [3.608, 2.396, 16.279], [3.787, 5.526, 15.313], [0.693, 7.606, 14.701], [1.469, 9.628, 16.544], [6.517, 1.506, 13.422], [0.025, 5.55, 14.886], [0.239, 9.448, 18.665]]}, "structure_after_r2SCAN": {"cell_angstrom": [10.5, 10.5, 29.0], "elements": "O Si Si Si O O O Si O O O Si Si O Si O Si Si Si O Si O O Si O O O Si Si O O O O O Si O O Si O O Si O O O O Si O O Si O O O O Si O Si O O O Si Si O O Si O O O O O O O O O O O O O O O Hf O O O Hf O O O Hf O O Hf O Hf O O O O Hf O O O Hf O O Hf O O Hf Hf Hf O O O Hf O Hf O O O O O Hf Hf Hf Hf O O O Hf Hf O O Hf O O O Hf Hf Hf O Hf O O O O O Yb Yb O Ba O O O O O Yb Yb Yb O Ba O Yb O", "tags": "0011110000011011100100011010011000111010011111001101010011111000110111101221211111121212122121112112222112212112212122121212211112221222112122211111111111111111111", "positions_angstrom": [[3.377, 3.662, 5.915], [4.443, 4.417, 6.898], [7.308, 6.767, 8.926], [3.71, 9.716, 11.844], [9.228, 7.84, 13.799], [8.43, 3.75, 11.726], [4.053, 10.207, 8.363], [3.452, 9.07, 7.36], [10.32, 10.194, 5.728], [0.429, 7.787, 7.011], [9.6, 4.135, 7.226], [0.937, 2.262, 15.968], [5.207, 0.099, 9.404], [0.727, 4.237, 5.271], [5.741, 5.401, 11.213], [5.266, 1.723, 9.455], [0.424, 7.206, 11.068], [1.226, 7.245, 8.36], [0.24, 4.218, 8.345], [3.316, 8.182, 11.935], [5.361, 7.169, 6.843], [0.87, 9.965, 8.183], [9.397, 2.346, 5.237], [7.925, 9.42, 9.745], [0.751, 1.424, 9.933], [4.699, 8.564, 6.456], [9.541, 1.004, 12.396], [9.644, 3.925, 5.639], [10.428, 0.563, 8.858], [1.743, 6.265, 11.096], [9.075, 10.575, 9.602], [4.219, 6.012, 6.776], [7.773, 5.666, 7.87], [6.551, 6.678, 5.851], [1.96, 1.547, 11.012], [5.501, 3.865, 10.726], [10.261, 3.976, 9.891], [0.819, 9.331, 6.683], [10.739, 4.534, 12.798], [2.749, 7.837, 8.198], [1.814, 3.294, 6.117], [8.316, 8.021, 9.026], [4.134, 10.206, 13.323], [2.585, 0.062, 11.07], [6.229, 5.779, 12.701], [3.156, 6.575, 11.832], [6.019, 4.172, 6.506], [0.948, 5.666, 8.456], [10.782, 1.088, 13.364], [1.48, 1.848, 12.522], [9.992, 1.498, 7.605], [0.412, 8.392, 12.117], [1.41, 1.772, 5.707], [4.424, 3.092, 9.762], [2.364, 9.515, 6.232], [7.235, 5.285, 6.361], [3.2, 5.807, 13.216], [3.044, 2.661, 10.499], [0.474, 7.902, 9.622], [9.832, 4.537, 11.456], [10.716, 8.522, 13.776], [4.112, 3.984, 8.423], [5.928, 7.349, 8.371], [10.37, 1.303, 6.023], [6.978, 6.128, 10.373], [9.59, 6.221, 11.212], [1.483, 3.366, 7.715], [7.653, 9.202, 11.291], [6.691, 10.137, 8.959], [10.411, 1.956, 14.704], [4.36, 6.129, 10.826], [8.346, 4.826, 5.244], [9.608, 5.742, 15.642], [4.536, 5.065, 21.427], [1.035, -0.186, 21.424], [9.834, 1.091, 19.593], [8.035, 7.592, 21.236], [9.977, 3.554, 18.958], [5.426, 3.49, 14.509], [4.681, 7.719, 19.119], [6.594, 5.81, 15.761], [2.774, 1.24, 19.649], [6.288, 6.374, 19.531], [1.036, 3.591, 22.812], [6.344, 3.629, 19.222], [9.784, 2.297, 23.184], [8.035, 3.828, 17.347], [2.786, 0.928, 21.706], [2.934, 5.196, 15.718], [6.285, 7.55, 23.192], [4.536, 3.59, 22.809], [11.194, 3.806, 16.397], [6.287, 0.927, 21.706], [9.846, 9.125, 16.006], [2.808, 6.732, 19.49], [6.282, 1.145, 19.578], [4.534, 2.338, 21.223], [6.042, -0.23, 13.908], [4.615, 1.235, 17.692], [2.79, 4.737, 23.243], [4.536, -0.188, 21.42], [9.786, 6.183, 21.723], [2.785, 2.297, 23.177], [8.127, 6.387, 17.714], [2.925, 5.247, 17.68], [9.786, 9.994, 23.24], [1.036, 5.067, 21.431], [7.937, 7.782, 19.172], [1.035, 8.847, 22.819], [9.7, 10.107, 17.666], [7.663, 8.936, 17.406], [6.286, 2.296, 23.178], [11.528, 2.342, 21.225], [9.763, 5.095, 17.612], [6.286, 4.736, 23.242], [11.372, 7.624, 19.137], [11.527, 7.594, 21.237], [9.783, 7.551, 23.198], [4.52, 9.069, 17.708], [8.034, 2.34, 21.224], [9.603, 8.845, 19.233], [9.785, 0.93, 21.709], [8.098, 2.46, 19.004], [6.288, 6.179, 21.72], [8.037, 3.589, 22.811], [11.058, 1.308, 17.254], [6.292, 8.961, 19.512], [2.58, 3.639, 18.845], [6.147, -0.156, 17.936], [4.536, 8.845, 22.815], [8.038, 5.065, 21.428], [2.787, 9.992, 23.237], [1.049, 2.206, 19.171], [6.285, 9.992, 23.238], [2.783, 7.551, 23.19], [9.788, 4.738, 23.244], [6.383, 5.113, 17.755], [4.508, 2.535, 19.118], [8.036, 8.845, 22.818], [4.622, 6.341, 17.64], [2.786, 6.18, 21.72], [8.037, -0.188, 21.424], [4.534, 7.59, 21.235], [9.78, 6.328, 19.569], [1.07, 6.198, 17.642], [8.04, 0.977, 17.65], [7.709, 7.452, 12.434], [8.218, 7.522, 15.784], [4.657, 3.84, 17.351], [8.005, 3.641, 14.549], [2.425, 1.851, 15.511], [0.709, 10.104, 13.89], [6.709, 8.416, 14.055], [5.803, 0.397, 15.681], [5.004, 9.929, 10.858], [7.999, 1.716, 11.382], [4.468, 2.248, 15.827], [4.836, 5.413, 14.635], [1.305, 7.595, 14.499], [2.55, 9.538, 16.044], [6.786, 1.255, 12.915], [1.072, 5.479, 14.643], [1.22, 9.22, 18.092]]}, "run_times": ["melt and quench of 2 cells with the learned potential PET-MAD, 64 runs (163 atoms): 3,443 to 9,035 s each on 4 vCPUs (AMD EPYC, Intel Xeon).", "r²SCAN relaxation in VASP, 128 runs (163 atoms): 1,469 to 5,126 s each on 16 vCPUs (AMD EPYC, Intel Xeon).", "HSE06 single point in VASP, 4 runs (163 atoms): 1,320 to 2,649 s each on 16 vCPUs (AMD EPYC, Intel Xeon)."]}